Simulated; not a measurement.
{"formula": "AuAsS4", "space_group": "P-1", "property": "orbital make-up of the electronic states", "method": {"name": "r²SCAN+rVV10, with Löwdin's projections of the states", "program": "our DFT code", "known_error": "In our tests on 61 crystals, our DFT code and VASP agreed within 0.05 eV on a centre and 1 point on a share nine times in ten, but another choice of orbitals often changes a share by 10 to 60% of itself, and typically moves a centre by 0.1 eV, or by 0.3 for an early metal's d and 0.7 for a metal's p."}, "notes": ["Our DFT code projects the states on free atoms' orbitals, made orthogonal by Löwdin's method, and our own script averages over energy, so counts and shares are approximate.", "A shell's centre is the mean energy of the middle 80% of its filled states, over all its element's atoms, and its marks are the means around their 10% and 90% points. Its count includes its share of the bonds, so a formally empty shell has one too.", "Energies are from the valence-band top, and states are counted down to −12 eV, or −17 for As 4s, As 4p and S 3p. A shell may have gaps between its marks, so its centre is a mean and needn't be a level. Weight in a distant band can pull a mark far out, and the centre too.", "The shares of the highest filled and the lowest empty state are means over any states that are degenerate with them. Those within 0.3 eV can differ, since a flatter band nearby can outweigh that state.", "The rest of the states lies in shells that aren't named, such as most elements' outer s, or in no orbital, as between the atoms. Most metals' empty p shells aren't projected on, so their neighbours' counts and shares take in part of that weight.", "These states are calculated without spin–orbit coupling, which would split Au 5d.", "The remaining notes are on the crystal's structure and ground state.", "The gap in r²SCAN+rVV10 is typically 20 to 30% too narrow, by our tests."], "caution": "The crystal's structure or ground state is in some doubt; see the notes after the results.", "structure": {"cell": {"a": 5.784, "b": 7.129, "c": 7.986, "alpha": 77.35, "beta": 90.83, "gamma": 80.56}, "sites": [["Au", "1a", 0, 0, 0], ["Au", "1h", 0.5, 0.5, 0.5], ["As", "2i", 0.2186, 0.7371, 0.7477], ["S", "2i", 0.1064, 0.2509, 0.1194], ["S", "2i", 0.1883, 0.7654, 0.4708], ["S", "2i", 0.3332, 0.9794, 0.833], ["S", "2i", 0.4632, 0.4594, 0.7987]], "relaxed_in": "r²SCAN+rVV10", "starting_structure": "a calculated one from the Alexandria database"}, "values": {"filled_shells": {"Au 5d": {"electrons_per_atom": 9.1, "centre_eV": -4.6, "lower_mark_eV": -6.4, "upper_mark_eV": -2.7}, "As 4s": {"electrons_per_atom": 1.4, "centre_eV": -13.11, "lower_mark_eV": -16.1, "upper_mark_eV": -8.0}, "As 4p": {"electrons_per_atom": 2.7, "centre_eV": null, "lower_mark_eV": null, "upper_mark_eV": -3.2}, "S 3p": {"electrons_per_atom": 4.5, "centre_eV": -2.74, "lower_mark_eV": -6.3, "upper_mark_eV": -0.7}}, "shares_within_0.3_eV_of_the_valence_band_top_percent": {"S 3p": 90, "Au 5d": 8, "the rest": 2}, "shares_within_0.3_eV_of_the_conduction_band_bottom_percent": {"S 3p": 66, "Au 5d": 23, "As 4p": 2, "As 4s": 1, "the rest": 8}, "shares_of_the_highest_filled_state_percent": {"S 3p": 91, "Au 5d": 8, "the rest": 1}, "shares_of_the_lowest_empty_state_percent": {"S 3p": 68, "Au 5d": 24, "As 4p": 1, "the rest": 7}}, "ground_state": {"method": "r²SCAN+rVV10", "program": "our DFT code", "energy_above_hull_meV_per_atom": 110, "magnetic_order": "none"}, "notes_on_the_results": {"notes": ["Part of As 4p lies far down, among the s bands, which pull its lower mark down to −13.5 eV, and can pull its centre too, which comes out at −7.13 eV, so neither is given as a value.", "The remaining notes are on the crystal's structure and ground state.", "The crystal's relaxation moved far from the starting structure."]}, "run_times": {"this_property": ["Our DFT code, r²SCAN+rVV10 single point with density of states (12 atoms, 80 k-points, 560-point k-mesh for the density of states): 42 s on 16 vCPUs (AMD EPYC)."]}}